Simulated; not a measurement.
{"formula": "Ba3Rh2O7", "space_group": "I4/mmm", "property": "relaxed structure and formation energy", "method": {"name": "r²SCAN", "program": "dft", "known_error": "On oxides and halides in our tests, it missed measured formation enthalpies by 0.07 eV per atom and volumes by 1% on average. Its competing phases and elements may have used any of our builds. Put on one zero, their energies agreed within 0.13 meV per atom in nine of ten, but about one magnetic run in fifty ended in another state."}, "notes": ["A learned potential took the relaxation's first steps, and DFT finished it. No distortion of lower symmetry was looked for, except any that an order of spins or orbitals brings, so the crystal may be unstable against one.", "The hull is built from a list of measured and predicted phases of these elements, in the same method. Most of those were relaxed by a learned potential and then loosely by DFT, which in a few left the potential's cell as it was.", "In our tests the cohesive energies of 22 transition metals missed by 0.4 eV per atom on average, and a compound carries its elements' errors in proportion.", "The states at the Fermi level are averaged over about 0.1 eV.", "A label such as Ba1 counts that element's sites, in the structure's order.", "The formation energy is relative to bcc Ba, fcc Rh and O₂ molecules.", "Without a U, r²SCAN can turn an insulating oxide or halide with moments into a metal.", "The calculation leaves out spin–orbit coupling, which is strong on Rh, and can change or remove the moments, and with them the order and any gap.", "r²SCAN can give a metal moments that are too large, or that the real one lacks, and can choose the wrong order."], "caution": "Some of these results are doubtful; see the notes after them.", "structure": {"cell": {"a": 4.005, "c": 21.423}, "sites": [["Ba", "2a", 0, 0, 0], ["Ba", "4e", 0, 0, 0.1836], ["Rh", "4e", 0, 0, 0.4036], ["O", "2b", 0, 0, 0.5], ["O", "4e", 0, 0, 0.3098], ["O", "8g", 0, 0.5, 0.0959]], "relaxed_in": "r²SCAN", "before_relaxation": {"source": "a calculated one from the Alexandria database", "space_group": "I4/mmm", "cell": {"a": 4.105, "c": 21.461}, "sites": [["Ba", "2a", 0, 0, 0], ["Ba", "4e", 0, 0, 0.1825], ["Rh", "4e", 0, 0, 0.4039], ["O", "2b", 0, 0, 0.5], ["O", "4e", 0, 0, 0.3096], ["O", "8g", 0, 0.5, 0.0957]]}}, "values": {"formation_energy_eV_per_atom": -1.997, "energy_above_hull_meV_per_atom": 50, "cohesive_energy_eV_per_atom": 5.07, "band_gap_eV": 0.0, "states_at_fermi_level_per_eV_per_atom": 0.48, "unenhanced_sommerfeld_coefficient_mJ_per_K2_per_mol_of_atoms": 1.13, "density_g_per_cm3": 7.05, "volume_Å3_per_atom": 14.32, "magnetic_order": "antiferromagnetic", "kind_of_order_is_decided_in_this_method": false, "net_moment_μB_per_formula_unit": 0.0, "dimensions_of_bonding": 3, "is_polar": false, "nearest_neighbours_Å": {"Rh–O": 2.0, "Ba–O": 2.7}, "neighbours": {"Ba1": "12 O (4 at 2.83 and 8 at 2.87 Å) [BaO₁₂ cuboctahedron]", "Ba2": "9 O (1 at 2.70, 4 at 2.75 and 4 at 2.84 Å)", "Rh": "6 O (4 at 2.00, 1 at 2.01 and 1 at 2.06 Å) [RhO₆ octahedron]", "O1": "2 Rh at 2.06 Å (180° apart) and 4 Ba at 2.83 Å", "O2": "1 Rh at 2.01 Å and 5 Ba (1 at 2.70 and 4 at 2.84 Å)", "O3": "2 Rh at 2.00 Å (179° apart) and 4 Ba (2 at 2.75 and 2 at 2.87 Å)"}, "shortest_distances_of_other_pairs_Å": {"Ba–Rh": 3.39, "Ba–Ba": 3.93}, "lowest_mixture_of_other_formulas": [{"formula": "Ba4Rh3O10", "space_group": "P2_1/c", "share_of_atoms": 0.809, "formation_energy_eV_per_atom": -2.0, "structure_is_by_analogy": true}, {"formula": "Ba5Rh2O9", "space_group": "P321", "share_of_atoms": 0.191, "formation_energy_eV_per_atom": -2.247, "structure_is_by_analogy": true}], "energy_above_that_mixture_meV_per_atom": 50}, "notes_on_the_results": {"notes": ["Through its 12 O, Ba1 shares faces with 6 Ba and 8 Rh, and corners with 12 Ba. Through its 9 O, Ba2 shares faces with 5 Ba and 4 Rh, edges with 4 Ba, and corners with 8 Ba and 1 Rh. Through its 6 O, Rh shares faces with 8 Ba, and corners with 1 Ba and 5 Rh (Rh–O–Rh 179 to 180°).", "Another structure of this formula, one built by analogy in space group Ccce, lies 2 meV per atom below the crystal, which counts as a tie, and has nearly the same volume.", "The magnetic order is undecided, since the lowest states are too close to rank with confidence."]}, "run_times": {"relaxation_and_ground_state": ["The learned potential PET-MAD, first guess at the structure, which DFT may not use (12 atoms): 16 s on 4 vCPUs (AMD EPYC).", "r²SCAN single point, 15 runs: from 9 s (12 atoms, 144 k-points, light settings) to 24 s (12 atoms, 100 k-points, spin-polarised, light settings) on 4 vCPUs (AMD EPYC), summing to 4.0 min.", "r²SCAN single point, 9 runs (spin-polarised): from 10 s (12 atoms, 8×8×8 k-mesh, light settings) to 44 s (48 atoms, 128 k-points, light settings) on 16 vCPUs (AMD EPYC), summing to 3.0 min.", "r²SCAN relaxation, 4 runs (spin-polarised): from 12 s (12 atoms, 243 k-points, 5 steps) to 69 s (24 atoms, 288 k-points, 5 steps) on 16 vCPUs (AMD EPYC), summing to 2.4 min.", "r²SCAN single point with band energies (12 atoms, 576 k-points, bands at 119 k-points, spin-polarised): 33 s on 16 vCPUs (AMD EPYC).", "Together these used 1.9 vCPU-hours."]}}